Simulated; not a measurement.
{"formula": "NiSe2", "space_group": "Pa-3", "property": "relaxed structure and ground state", "method": {"name": "BLYP", "program": "dft", "in_general": "The crystal is relaxed with density functional theory in a plane-wave PAW code, using BLYP, a GGA functional, with spin. DFT starts from a learned potential's guess (PET-MAD or PET-OMat) where that lies near the starting structure, and from the starting structure too where the guess goes far. A few collinear magnetic orders are tried wherever a moment survives, and the relaxation keeps the starting symmetry unless such an order lowers it. All this is at 0 K, for perfectly ordered crystals, without zero-point energy, spin–orbit coupling, a Hubbard U or long-range dispersion forces.", "caveats": ["The ground state's runs didn't search the filling of the open d or f shell, so a state of lower energy, perhaps with a gap, may have been missed."]}, "values": {"volume_Å3_per_atom": 19.3, "density_g_per_cm3": 6.21, "formation_energy_eV_per_atom": -0.13, "band_gap_eV": 0.0, "magnetic_order": "antiferromagnetic", "net_spin_moment_μB_per_formula_unit": 0.0, "largest_atomic_spin_moment_μB": 0.56}, "structure": {"cell": {"a": 6.141}, "sites": [["Ni", "4a", 0, 0, 0], ["Se", "8c", 0.3833, 0.3833, 0.3833]], "relaxed_in": "BLYP", "starting_structure": "a measured one from the Crystallography Open Database", "before_relaxation": {"space_group": "Pa-3", "cell": {"a": 5.961}, "sites": [["Ni", "4a", 0, 0, 0], ["Se", "8c", 0.38, 0.38, 0.38]]}}, "measured": ["Measured at an unlisted temperature: a = 5.961 Å (Adachi et al., Journal of the Physical Society of Japan 26, 631, 1969; COD 1537617). The relaxed volume is 9.3% larger. In the measured cell, the relaxed fractional coordinates put every atom within 0.04 Å of its measured place."], "notes_on_the_results": {"notes": ["Relaxed NiSe₂: space group Pa-3, 12 atoms in the primitive cell, 19.30 Å³ per atom, 6.21 g/cm³", "Neighbours: Ni has 6 Se at 2.56 Å [NiSe₆ octahedron, angles 86 to 94°]. Se has 1 Se at 2.48 Å and 3 Ni at 2.56 Å.", "Formation energy: −0.130 eV per atom, from ferromagnetic fcc Ni (space group Fm-3m) and trigonal Se (space group P3_121).", "Magnetism: antiferromagnetic, with no net moment. Spins are opposed in 2/3 of the Ni–Ni pairs at 4.34 Å and in none at 6.14 Å. The spins form alternating (100) layers, 3.1 Å apart. The moments within atomic spheres, whose radii are about 0.4 of each atom's shortest bond and so grow with it, are Ni ±0.56 μB. A first search missed these moments, which only some starts reach. DFT often gives such a metal moments that the real one lacks, so these may not be real.", "This is the lowest state found from ten collinear starts. On the structure relaxed from parallel spins, rougher runs with fewer k-points give the states these energies in meV per Ni, by the share of Ni–Ni pairs that are opposed: this order (2/3 at 4.33 Å), −4.5; half at 4.33 Å (0.2 to 0.5 μB on Ni), −1.7; no moments, 0. With each relaxed and with the full k-points, this state lies 4.8 meV per Ni below the state without moments.", "This order strains the crystal by up to 1.3% and shifts atoms by up to 0.01 Å, which is averaged out in the structure above. Before that averaging, Ni has 6 Se (4 at 2.54 and 2 at 2.60 Å).", "Band gap (BLYP): none, so it is a metal. The density of states at the Fermi level, averaged over about 0.1 eV, is 0.57 per eV per atom."]}, "run_times": {"this_calculation": ["BLYP single point, 11 runs: from 6 s (12 atoms, 128 k-points, light settings) to 3.4 min (24 atoms, 64 k-points, spin-polarised, light settings) on 4 vCPUs, summing to 10 min.", "BLYP single point, 4 runs (spin-polarised): from 14 s (24 atoms, 4×4×4 k-mesh, light settings) to 55 s (12 atoms, 392 k-points) on 16 vCPUs, summing to 2.5 min.", "BLYP relaxation, 2 runs (12 atoms, 250 k-points): 36 s (5 steps) and 98 s (7 steps) on 4 vCPUs.", "BLYP relaxation (12 atoms, 250 k-points, spin-polarised, 7 steps): 2.2 min on 16 vCPUs (AMD EPYC).", "BLYP single point with band energies (12 atoms, 392 k-points, bands at 288 k-points, spin-polarised): 45 s on 16 vCPUs (AMD EPYC).", "Together these used 2.3 vCPU-hours."]}}